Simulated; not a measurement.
{"material": "amorphous HfSiO₄", "defect": "electrons trapped by the film itself, singly and as a closed-shell pair", "method": "These results are calculated by density functional theory, in the hybrid HSE06 unless a key names another functional. The film is modelled by 6 periodic cells, with no surface, which were chosen from 8 for a low energy, a wide gap and few dangling bonds. First the learned potential PET-MAD-S 1.6 quenched them from the melt at about 70 K/ps, with springs to keep hot anions from pairing. r²SCAN then aged each by keeping whichever of over 100 local disturbances lowered it, and r²SCAN+rVV10 relaxed it to zero stress. Plain r²SCAN then relaxed its atoms once more. Each site is one cell, with the deepest trap that was found in it at each charge. A pair can lie elsewhere than a single carrier, or switch several bonds, so U needn't be one trap's. Our plane-wave PAW DFT code relaxed each charge at fixed volume and spin, first in r²SCAN (500 eV) from distorted starts and from the neighbouring charges' structures, and then in HSE06 (450 eV) from the best of those, at Γ. Spin–orbit coupling and zero-point motion are left out. Charged cells have Kumagai and Oba's correction, and vertical levels that of Gake et al., both in our own code, with the film's dielectric constants from perturbation theory in r²SCAN, at Γ in one to three of its cells.", "known_error": "In our tests, mostly on vacancies, H and main-group guests in oxides and nitrides, a site's thermodynamic level in HSE06 moved by 0.05 eV in VASP at the same structures (root mean square), by 0.2 in a cell four times as large, and by 0.2 with 60% more starts, which moved a mean of six sites by 0.1. Most hardly moved, and a few by 1 eV or more. Those starts moved HSE06's vertical levels by 0.4 eV, and formation energies in both HSE06 and r²SCAN by 0.2, apart from two sites in Si₃N₄. Where we compared them, HSE06's gaps of such cells lay from about 1.5 eV under measured ones (SiO₂ and AlN) to about 1 over (Nb₂O₅), so whether a level near an edge is in a real film's gap isn't settled.", "check_against_measurements": "In HSE06, eleven vertical levels in amorphous oxides were 0.9 eV from measured absorption, photoemission and detrapping energies (root mean square), which misses our bar of 0.6, though an absorption also has the attraction that these leave out. The error in a change was 1.2 eV, against 2.1 for predicting none. HSE06's thermodynamic levels in two silicate glasses failed against redox potentials in melts: under 80% of pairs were in order, and changes were worse than predicting none. A melt compensates each charge and these cells don't, and the errors follow the defect's charge, by about 1 eV for each unit.", "definitions": "A level is the Fermi level at which two relaxed charges are equal in energy, whatever barrier lies between them. A vertical level keeps the atoms of its first charge, and has no attraction between electron and hole. Each method's edges are its own highest filled and lowest empty levels of the same cell with nothing added. They can be tail states, and they and the film's own traps can lie on the miscoordinated atoms that a fast quench leaves. U is the level at which a charge gains an electron less that at which it loses one. A carrier counts as spread if under about half of it lies in a sphere of 15 atoms' volume. So small a cell can't hold a shallow, hydrogen-like state. A state with no unpaired electron is spin-restricted. Each method has its own state of each charge, which is the lowest that it found, except that one with a spread carrier has to be 0.7 eV lower to count. Charges that weren't tried can be lower, as the film itself can trap further carriers. A bond is any contact within 0.45 Å of the covalent radii's sum that no third atom bridges at over 80°. An atom's spin or share is that in its Voronoi cell.", "charges_tried": ["0", "−1", "−2"], "site": "1 of 6", "the_host_cells_atoms_by_number_of_bonds_in_r2scan": {"Hf": {"5": 2, "6": 12, "7": 2, "8": 2}, "O": {"2": 36, "3": 31, "4": 5}, "Si": {"4": 17, "5": 1}}, "structure_before_relaxing_made_from_the_r2scan_host": {"lattice_angstrom": [[11.572, 0.355, 0.356], [0.357, 11.033, -0.283], [0.352, -0.285, 11.253]], "positions_angstrom": {"Hf1": [3.25, 3.2, 6.67], "Hf2": [8.77, 5.44, 6.01], "Hf3": [0.59, 6.2, 6.61], "Hf4": [2.67, 8.62, 6.15], "Hf5": [2.84, 6.57, 9.41], "Hf6": [0.67, 9.71, -0.12], "Hf7": [3.5, 2.41, 3.36], "Hf8": [0.32, 1.63, 1.77], "Hf9": [6.57, 3.13, 6.55], "Hf10": [3.47, 0.75, 0.31], "Hf11": [0.49, 3.52, 4.79], "Hf12": [5.27, 6.72, 6.67], "Hf13": [10.59, 7.65, 10.1], "Hf14": [1.68, 0.74, 9.2], "Hf15": [11.48, 4.37, 10.07], "Hf16": [1.31, 0.48, 5.88], "Hf17": [6.05, 4.79, 9.26], "Hf18": [9.54, 1.51, 6.75], "O19": [0.95, 11.45, 3.17], "O20": [2.25, 2.2, 5.0], "O21": [1.36, 9.3, 1.7], "O22": [9.23, 7.22, 6.86], "O23": [10.44, 0.63, 1.52], "O24": [2.72, 4.37, 1.02], "O25": [3.57, 7.61, -0.39], "O26": [12.03, 2.6, 9.55], "O27": [6.79, 7.86, 6.3], "O28": [2.51, 6.87, 7.48], "O29": [1.27, 7.74, 10.05], "O30": [8.77, 8.81, 4.76], "O31": [7.35, 1.3, 6.93], "O32": [4.82, 6.25, 8.56], "O33": [0.79, 5.78, 1.98], "O34": [4.19, 7.6, 5.08], "O35": [7.98, 6.93, 1.69], "O36": [8.7, 7.55, 10.51], "O37": [-0.24, 2.93, 3.08], "O38": [8.14, 6.01, 4.29], "O39": [10.87, 5.4, 5.78], "O40": [4.35, 8.7, 7.47], "O41": [11.38, 2.32, 6.17], "O42": [5.96, 10.83, 7.88], "O43": [2.33, 1.64, 7.45], "O44": [4.88, 3.63, 7.69], "O45": [1.59, -0.82, 7.57], "O46": [10.54, 9.04, 8.75], "O47": [7.94, 2.31, 10.97], "O48": [0.63, 8.27, 6.69], "O49": [7.37, 4.51, 2.29], "O50": [1.61, 0.21, 11.35], "O51": [9.88, 5.38, 2.55], "O52": [4.13, 5.16, 5.46], "O53": [1.75, 9.58, 4.54], "O54": [8.53, -0.8, 2.84], "O55": [9.13, 0.39, 5.13], "O56": [3.86, 10.68, 9.33], "O57": [8.26, 9.83, 7.06], "O58": [7.31, 3.33, 8.68], "O59": [2.26, 4.65, 9.83], "O60": [8.8, 3.46, 6.42], "O61": [4.78, 4.02, 10.45], "O62": [3.35, 6.24, 2.9], "O63": [3.01, 2.12, 10.37], "O64": [1.59, 4.37, 6.51], "O65": [11.44, 6.11, 8.83], "O66": [4.05, 9.95, 0.64], "O67": [9.31, 1.62, 8.73], "O68": [11.15, 5.99, 11.46], "O69": [11.04, 9.53, 3.81], "O70": [12.18, 10.65, 9.55], "O71": [4.76, 1.98, 5.74], "O72": [7.08, 1.96, 2.25], "O73": [11.33, 11.1, 6.94], "O74": [7.05, 5.64, 10.69], "O75": [2.15, 4.15, 3.54], "O76": [9.59, 4.01, 9.84], "O77": [5.38, 1.24, 0.36], "O78": [3.33, -0.32, 5.83], "O79": [6.33, 10.63, 5.29], "O80": [10.3, 9.41, 0.4], "O81": [6.86, 3.3, 4.59], "O82": [6.02, 8.14, 0.68], "O83": [4.99, 3.48, 2.77], "O84": [5.7, 8.91, 9.7], "O85": [4.37, 0.65, 3.6], "O86": [2.46, 1.77, 1.84], "O87": [7.9, 0.17, 0.53], "O88": [1.85, 6.72, 5.0], "O89": [11.48, 3.96, 0.87], "O90": [6.81, 5.27, 6.91], "Si91": [6.59, 3.31, 3.01], "Si92": [7.07, 10.86, 6.71], "Si93": [3.26, 3.67, 10.72], "Si94": [2.26, 5.2, 2.3], "Si95": [9.12, -0.37, 1.41], "Si96": [0.91, 9.81, 3.16], "Si97": [11.12, 5.43, 1.56], "Si98": [4.96, 9.76, 8.54], "Si99": [8.31, 8.41, 6.26], "Si100": [9.52, 10.05, 4.04], "Si101": [4.74, 8.7, -0.11], "Si102": [7.26, 7.19, 0.26], "Si103": [11.75, 9.94, 8.05], "Si104": [6.94, 1.49, 0.7], "Si105": [8.58, 2.77, 9.56], "Si106": [3.35, 6.29, 4.53], "Si107": [4.61, 0.39, 5.17], "Si108": [8.31, 5.74, 2.7]}}, "gap_in_hse06_ev": 5.88, "gap_in_r2scan_ev": 4.72, "levels": [{"charges": "0/−1", "above_valence_edge_in_hse06_ev": 5.14, "below_conduction_edge_in_hse06_ev": 0.74, "above_valence_edge_in_r2scan_ev": 4.27}, {"charges": "−1/−2", "above_valence_edge_in_hse06_ev": 5.76, "below_conduction_edge_in_hse06_ev": 0.12, "above_valence_edge_in_r2scan_ev": 4.9}, {"charges": "0/−2", "above_valence_edge_in_hse06_ev": 5.45, "below_conduction_edge_in_hse06_ev": 0.43, "above_valence_edge_in_r2scan_ev": 4.59}], "vertical_levels": [{"from_charge": "−1", "to_charge": "0", "above_valence_edge_in_hse06_ev": 3.77, "below_conduction_edge_in_hse06_ev": 2.11}, {"from_charge": "−1", "to_charge": "−2", "above_valence_edge_in_hse06_ev": 6.73, "below_conduction_edge_in_hse06_ev": -0.85, "notes_on_hse06": ["Here it lies within the conduction band."]}, {"from_charge": "−2", "to_charge": "−1", "above_valence_edge_in_hse06_ev": 4.73, "below_conduction_edge_in_hse06_ev": 1.15}], "u_by_charge_in_hse06_ev": {"−1": 0.62}, "states_in_hse06": [{"charge": "0", "unpaired_electrons": 0, "lowest_of_the_charges_tried_at_fermi_levels": "below 5.14 eV", "unpaired_electrons_tried_in_either_method": [0], "starts": {"HSE06": 1, "r²SCAN": 2}, "largest_force_ev_per_angstrom": 0.027}, {"charge": "−1", "unpaired_electrons": 1, "carriers": "bound", "lowest_of_the_charges_tried_at_fermi_levels": "above 5.14 eV and below 5.76 eV", "correction_included_in_hse06_ev": 0.16, "atoms_with_most_spin": [{"atom": "Hf1", "spin": 0.41, "bonds": "O at 2.01, O at 2.04, O at 2.09, O at 2.18, O at 2.25, O at 2.47 Å"}, {"atom": "Hf7", "spin": 0.24, "bonds": "O at 1.95, O at 2.01, O at 2.06, O at 2.09, O at 2.26, O at 2.49 Å"}], "other_minima": [{"uncorrected_energy_over_this_in_hse06_ev": 0.32, "unpaired_electrons": 1}, {"uncorrected_energy_over_this_in_hse06_ev": 0.69, "unpaired_electrons": 1}, {"uncorrected_energy_over_this_in_hse06_ev": 1.43, "unpaired_electrons": 1}], "unpaired_electrons_tried_in_either_method": [1], "starts": {"HSE06": 6, "r²SCAN": 10}, "largest_force_ev_per_angstrom": 0.021, "relaxed_positions_of_atoms_that_moved_over_0.15_angstrom": {"Hf7": [3.61, 2.43, 3.55], "O20": [2.11, 2.1, 4.96]}}, {"charge": "−2", "unpaired_electrons": 0, "carriers": "bound", "lowest_of_the_charges_tried_at_fermi_levels": "above 5.76 eV", "correction_included_in_hse06_ev": 0.65, "trapped_pairs": [{"what": "a pair of electrons", "mainly_on": [{"atom": "Hf1", "share": 0.34, "bonds": "O at 2.02, O at 2.08, O at 2.18, O at 2.19, O at 2.31, O at 2.49 Å"}, {"atom": "Hf7", "share": 0.28, "bonds": "O at 1.97, O at 1.98, O at 2.15, O at 2.18, O at 2.24 Å"}]}], "unpaired_electrons_tried_in_either_method": [0], "starts": {"HSE06": 1, "r²SCAN": 15}, "largest_force_ev_per_angstrom": 0.042, "relaxed_positions_of_atoms_that_moved_over_0.15_angstrom": {"Hf1": [3.34, 3.24, 6.41], "Hf7": [3.66, 2.63, 3.45], "Hf10": [3.41, 0.81, 0.44], "O19": [0.73, 11.41, 3.13], "O20": [2.08, 2.09, 4.85], "O33": [0.9, 5.91, 1.83], "O34": [4.21, 7.75, 5.04], "O35": [7.84, 6.77, 1.71], "O44": [4.92, 3.83, 7.52], "O49": [7.75, 4.27, 2.38], "O51": [10.0, 5.65, 2.6], "O52": [4.18, 5.37, 5.44], "O61": [4.73, 4.06, 10.31], "O64": [1.63, 4.41, 6.35], "O71": [4.89, 1.7, 6.27], "O79": [6.32, 10.49, 5.36], "O81": [6.84, 3.14, 4.62], "O83": [5.18, 3.62, 2.68], "O85": [4.53, 0.88, 3.81], "O86": [2.38, 1.74, 1.97], "Si106": [3.39, 6.43, 4.49], "Si107": [4.64, 0.37, 5.32]}}]}